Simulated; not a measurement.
{"formula": "SrFeO3", "space_group": "C222_1", "property": "electric field gradients and quadrupole couplings", "method": {"name": "r²SCAN+U (U = 2.5 eV on Fe)", "program": "dft", "known_error": "In our tests on 74 crystals, none a known magnet or with a U, 83 quadrupole couplings lay typically 10% from the measured ones, but small ones can be far off, and in four salts with nearly degenerate d orbitals Fe's Mössbauer splittings were mostly 1.6 to 3 times too large."}, "notes": ["The gradients are for atoms at rest. Vzz is the tensor's principal value of largest size. A coupling is the size of eQVzz/h, for the isotope's tabulated quadrupole moment Q (Stone, IAEA, INDC(NDS)-0833, 2021). A site's number counts its element's sites in the structure's order.", "The gradients are those of the magnetic state, whose order, uneven filling of the orbitals or slight distortion can give a site a gradient or an asymmetry that the structure's symmetry forbids. Where it makes a site's atoms differ, the largest is given. An NQR line leaves out the hyperfine field of that order, which would split it.", "The remaining notes are on the crystal's structure and ground state.", "In our tests on oxides, the gap in r²SCAN with a U missed measured ones by 0.5 eV on average, and was about as often too wide as too narrow.", "r²SCAN+U can choose the wrong magnetic order, or give one to a crystal that really has none."], "caution": "Some of these results are doubtful; see the notes after them.", "values": {"sites": {"Sr1": {"Vzz_1e21_V_per_m2": 3.47, "asymmetry": 0.17, "isotope": "87Sr", "quadrupole_coupling_size_MHz": 25.6, "highest_NQR_line_MHz": 4.26}, "Sr2": {"Vzz_1e21_V_per_m2": 4.61, "asymmetry": 0.78, "isotope": "87Sr", "quadrupole_coupling_size_MHz": 34.0, "highest_NQR_line_MHz": 5.38}, "Fe": {"Vzz_1e21_V_per_m2": -2.26, "asymmetry": 0.91}, "O1": {"Vzz_1e21_V_per_m2": 10.4, "asymmetry": 0.01, "Vzz_axis": "towards a neighbouring Fe", "isotope": "17O", "quadrupole_coupling_size_MHz": 6.42, "highest_NQR_line_MHz": 1.93}, "O2": {"Vzz_1e21_V_per_m2": -8.52, "asymmetry": 0.08, "Vzz_axis": "along a", "isotope": "17O", "quadrupole_coupling_size_MHz": 5.27, "highest_NQR_line_MHz": 1.58}, "O3": {"Vzz_1e21_V_per_m2": 10.5, "asymmetry": 0.1, "Vzz_axis": "towards a neighbouring Fe", "isotope": "17O", "quadrupole_coupling_size_MHz": 6.52, "highest_NQR_line_MHz": 1.95}, "O4": {"Vzz_1e21_V_per_m2": -7.35, "asymmetry": 0.94, "Vzz_axis": "at 90° to its shortest bond (to Fe)", "isotope": "17O", "quadrupole_coupling_size_MHz": 4.55, "highest_NQR_line_MHz": 1.22}}}, "structure": {"cell": {"a": 5.483, "b": 9.486, "c": 9.289}, "sites": [["Sr", "4a", 0.0202, 0, 0], ["Sr", "4b", 0, 0.3346, 0.25], ["Fe", "8c", 0.0145, 0.3344, 0.8877], ["O", "4a", 0.5465, 0, 0], ["O", "4b", 0, 0.8182, 0.25], ["O", "8c", 0.2235, 0.247, 0.4798], ["O", "8c", 0.2315, 0.4134, 0.7222]], "relaxed_in": "r²SCAN+U (U = 2.5 eV on Fe)", "starting_structure": "a guess, made by putting other elements into another crystal's structure, and relaxing or resizing it with learned potentials"}, "ground_state": {"method": "r²SCAN+U", "program": "dft", "energy_above_hull_meV_per_atom": 47, "magnetic_order": "antiferromagnetic"}, "notes_on_the_results": {"notes": ["By Löwdin's projections, O1's p orbital along the axis of Vzz holds 1.53 electrons, and the two across it 1.75 each on average; O2's p orbital along the axis of Vzz holds 1.78 electrons, and the two across it 1.59 each on average; O3's p orbital along the axis of Vzz holds 1.52 electrons, and the two across it 1.75 each on average. These counts move charge from anions to cations, so they compare only between sites with like neighbours, and to about 0.03 electron. In our tests such counts followed large changes of a gradient, but not always those of about 10%.", "Where the asymmetry is near 1, Vzz's sign and axis say little.", "The remaining notes are on the crystal's structure and ground state.", "The crystal lies 47 meV per atom above another structure of this formula, one from the Materials Project in space group Pm-3m.", "The electrons with a U may settle in several states, and this is the lowest that a search found in this cell."]}, "run_times": {"this_property": ["r²SCAN+U single point with electric field gradients (20 atoms, 180 k-points, spin-polarised): 36 s on 16 vCPUs (AMD EPYC).", "r²SCAN+U single point (20 atoms, 180 k-points, spin-polarised): 55 s on 16 vCPUs (AMD EPYC).", "Together these used 24 vCPU-minutes."]}}